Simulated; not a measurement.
{"formula": "CaMg2Au6", "space_group": "Immm", "property": "band gap", "method": {"name": "HSE06, without phonons or spin–orbit coupling", "program": "dft", "known_error": "In our tests HSE06 closed several narrow gaps, of up to 0.3 eV, and an optical one of 0.75 eV. A zero can also be false where the real crystal has a lower symmetry."}, "values": {"band_gap_eV": 0.0, "band_gap_with_spin_orbit_eV": null}, "structure": {"cell": {"a": 3.378, "b": 7.633, "c": 13.977}, "sites": [["Ca", "2a", 0, 0, 0], ["Mg", "4j", 0.5, 0, 0.3571], ["Au", "4h", 0, 0.1754, 0.5], ["Au", "8l", 0, 0.3171, 0.3223]], "relaxed_in": "r²SCAN", "starting_structure": "a calculated one from the Alexandria database"}, "ground_state": {"method": "r²SCAN", "program": "dft", "energy_above_hull_meV_per_atom": 93, "band_gap_eV": 0.0, "band_gap_with_spin_orbit_eV": 0.0, "magnetic_order": "none"}, "notes_on_the_results": {"notes": ["HSE06 with spin–orbit coupling wasn't run, since so plain a metal would have no gap with it either."]}, "run_times": {"this_property": ["HSE06 single point with band energies (9 atoms, 80 k-points, bands at 8 k-points): 91 s on 16 vCPUs (Intel Xeon)."]}}